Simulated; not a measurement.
{"formula": "Nd3MnGaS7", "space_group": "P6_3", "property": "band gap and magnetic moments under pressure", "method": {"name": "r²SCAN, from cells of slightly less and more volume with the shape and atoms relaxed, at 0 K", "program": "our DFT code", "known_error": "In our tests of r²SCAN on nine mostly stiff crystals without moments, the gap's dE/d ln V was on average 1.0 eV from the measured one and its dE/dP 7 meV per GPa, though a soft crystal's error per GPa can be many times that, and those tests say nothing of a magnet's slopes; none of those tests used our PAW files with 4f in the core."}, "notes": ["With 4f held in the core, the band edges are those of the other electrons, and the real crystal may have a 4f level between them.", "The remaining notes are on the crystal's structure and ground state.", "Nd is calculated as trivalent, with its 4f electrons held in the core, so their moment and levels are left out. Its PAW file is pslibrary's, regenerated with an added f projector that was set by agreement with VASP.", "r²SCAN can choose the wrong magnetic order, or give one to a crystal that really has none."], "caution": "Some of these results are doubtful; see the notes after them.", "structure": {"cell": {"a": 10.011, "c": 6.154}, "sites": [["Nd", "6c", 0.1483, 0.3772, 0], ["Mn", "2a", 0, 0, 0.3019], ["Ga", "2b", "1/3", "2/3", 0.4212], ["S", "2b", "1/3", "2/3", 0.7854], ["S", "6c", 0.0963, 0.2375, 0.5658], ["S", "6c", 0.0953, 0.5754, 0.2711]], "relaxed_in": "r²SCAN", "starting_structure": "a calculated one from the Materials Project"}, "values": {"gap_slope_with_pressure_meV_per_GPa": -3.8, "gap_slope_with_log_volume_eV": 0.23, "least_direct_gap_slope_with_log_volume_eV": 0.31, "log_moment_slope_with_log_volume": 0.16, "hydrostatic_bulk_modulus_GPa": 60.6}, "ground_state": {"method": "r²SCAN", "program": "our DFT code", "energy_above_hull_meV_per_atom": 0, "band_gap_eV": 1.9, "magnetic_order_without_4f_moments": "antiferromagnetic"}, "notes_on_the_results": {"notes": ["With 2% less and more volume (steps of 0.02 in ln V), and the shape and atoms relaxed, in the same magnetic order, the pressure changes by +1.26 and −1.17 GPa, which is a bulk modulus of 60.6 GPa. Each 1% of volume changes a by 0.25% and c by 0.50%.", "The r²SCAN gap changes by −4 meV when squeezed and by +5 meV when stretched, so dE/d ln V is 0.23 eV and dE/dP is −3.8 meV per GPa.", "The least direct gap changes by −6 meV when squeezed and by +6 meV when stretched, so its dE/d ln V is 0.31 eV and its dE/dP is −5.1 meV per GPa.", "The integral of the spin density's size, which is 0.39 μB per atom, changes by −0.33% when squeezed and by +0.32% when stretched, so d ln m/d ln V is 0.16.", "A slope of under 1 eV in the volume is within the method's error, so even its sign is unsure.", "The remaining notes are on the crystal's structure and ground state.", "Without a U, the gap in r²SCAN of a compound with moments on an open d shell can be several times too narrow."]}, "run_times": {"this_property": ["Our DFT code, r²SCAN relaxation in a fixed cell, 7 runs (24 atoms, 96 k-points, spin-polarised): from 42 s (1 step) to 2.2 min (5 steps) on 16 vCPUs, summing to 11 min.", "Our DFT code, r²SCAN single point with band energies, 3 runs (24 atoms, 96 k-points, spin-polarised): from 58 s (bands at 42 k-points) to 75 s (bands at 43 k-points) on 16 vCPUs (AMD EPYC), summing to 3.2 min.", "Together these used 3.7 vCPU-hours."]}}